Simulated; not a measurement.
{"formula": "CaPtAu3", "space_group": "Cmcm", "property": "plasma frequency and Fermi velocity", "method": {"name": "r²SCAN", "program": "The DFT code and BoltzTraP2 26.3.1", "known_error": "In our tests on 28 metals, its plasma frequencies missed the measured ones by 13% in the median and were mostly too high, most of all in the magnets Fe and FeSn, at 1.7 and 2.6 times the measured."}, "notes": ["BoltzTraP2 interpolated the bands from 8800 irreducible k-points. The sums over the Fermi surface are at 300 K, without spin–orbit coupling. The plasma frequency is Drude's, unscreened. All electrons are taken to have one mean free path λ, which isn't calculated. Correlations that make electrons heavier are left out."], "structure": {"cell": {"a": 5.518, "b": 13.428, "c": 5.45}, "sites": [["Ca", "4c", 0, 0.4088, 0.25], ["Pt", "4a", 0, 0, 0], ["Au", "4c", 0, 0.8193, 0.25], ["Au", "8g", 0.2458, 0.6441, 0.25]], "relaxed_in": "r²SCAN", "starting_structure": "a calculated one from the Alexandria database"}, "values": {"plasma_frequency_eV": 3.98, "rms_fermi_velocity_1e5_m_per_s": 5.94, "resistivity_times_mean_free_path_1e-16_ohm_m2": 20.0, "lowest_plasma_frequency_eV": 3.47, "highest_plasma_frequency_eV": 4.27, "resistivity_times_mean_free_path_along_best_axis_1e-16_ohm_m2": 17.2, "resistivity_times_mean_free_path_along_worst_axis_1e-16_ohm_m2": 24.1}, "ground_state": {"method": "r²SCAN", "program": "dft", "energy_above_hull_meV_per_atom": 57, "magnetic_order": "none"}, "notes_on_the_results": {"notes": ["The plasma frequency is 4.27 eV along b, 4.15 along a and 3.47 along c, with a root mean square of 3.98. On their own k-mesh, these sums have 0.35 states per eV and atom at the Fermi level.", "The resistivity times λ is 17.2 × 10⁻¹⁶ Ω m² along b, 19.9 along a and 24.1 along c, with a harmonic mean of 20.0."]}, "run_times": {"this_property": ["r²SCAN single point with band energies, 23 runs (10 atoms, 200 k-points): from 11 s (bands at 80 k-points) to 33 s (bands at 977 k-points) on 16 vCPUs (AMD EPYC), summing to 9.3 min.", "BoltzTraP2, band interpolation and Boltzmann transport, 4 runs (10 atoms, 5 bands): from 4 s (80 irreducible k-points) to 11 s (1,193 irreducible k-points) on 4 vCPUs (AMD EPYC), summing to 24 s.", "BoltzTraP2, band interpolation and Boltzmann transport, 2 runs (10 atoms, 5 bands): 28 s (3,168 irreducible k-points) and 4.8 min (8,800 irreducible k-points) on 32 vCPUs (AMD EPYC).", "Together these used 5.3 vCPU-hours."]}}